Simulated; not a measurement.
{"formula": "RuO2", "space_group": "Pa-3", "property": "relaxed structure and ground state", "method": {"name": "LAK", "program": "VASP 6.6.1", "in_general": "The crystal is relaxed with density functional theory in VASP, a plane-wave PAW code, using LAK, a meta-GGA functional, with spin. DFT starts from a learned potential's guess (PET-MAD or PET-OMat) where that lies near the starting structure, and from the starting structure too where the guess goes far. A few collinear magnetic orders are tried wherever a moment survives, and the relaxation keeps the starting symmetry unless such an order lowers it. All this is at 0 K, for perfectly ordered crystals, without zero-point energy, spin–orbit coupling, a Hubbard U or long-range dispersion forces. VASP gives the energies, forces and stresses, and our own optimiser moves the atoms and the cell, with the stress corrected for the finite cutoff.", "caveats": ["The ground state's runs didn't search the filling of the open d or f shell, so a state of lower energy, perhaps with a gap, may have been missed."]}, "values": {"volume_Å3_per_atom": 9.97, "density_g_per_cm3": 7.39, "formation_energy_eV_per_atom": -1.257, "band_gap_eV": 0.0, "magnetic_order": "antiferromagnetic", "net_spin_moment_μB_per_formula_unit": 0.0, "largest_atomic_spin_moment_μB": 0.96}, "structure": {"cell": {"a": 4.928}, "sites": [["Ru", "4a", 0, 0, 0], ["O", "8c", 0.3495, 0.3495, 0.3495]], "relaxed_in": "LAK", "starting_structure": "a calculated one from the Materials Project", "before_relaxation": {"space_group": "Pa-3", "cell": {"a": 4.842}, "sites": [["Ru", "4a", 0, 0, 0], ["O", "8c", 0.3509, 0.3509, 0.3509]]}}, "notes_on_the_results": {"notes": ["Relaxed RuO₂: space group Pa-3, 12 atoms in the primitive cell, 9.97 Å³ per atom, 7.39 g/cm³", "Neighbours: Ru has 6 O at 2.02 Å [RuO₆ octahedron, angles 82 to 98°]. O has 3 Ru at 2.02 Å. The shortest Ru–Ru distance is 3.48 Å.", "Formation energy: −1.257 eV per atom, from hcp Ru (space group P6_3/mmc) and O₂ molecules.", "Magnetism: antiferromagnetic, with no net moment. Spins are opposed in 2/3 of the Ru–Ru pairs at 3.48 Å and in none at 4.93 Å. The spins form alternating (100) layers, 2.5 Å apart. The moments within atomic spheres, whose radii are about 0.4 of each atom's shortest bond and so grow with it, are Ru ±0.96 μB.", "This is the lowest state found from nine collinear starts. On the structure relaxed from parallel spins, rougher runs with fewer k-points give the states these energies in meV per Ru, by the share of Ru–Ru pairs that are opposed: this order (2/3 at 3.47 Å and none at 4.90 Å), −67; 2/3 at 3.47 Å and 1/3 at 4.90 Å, −53; half at 3.47 Å and none at 4.90 Å (0.4 to 0.8 μB on Ru), −19.6; half at 3.47 Å and all at 4.90 Å (0.6 μB on Ru), −13.4; no moments, 0. With each relaxed and with the full k-points, this state lies 79 meV per Ru below the state without moments. The list leaves out further states, from −1.8 up.", "This order strains the crystal by up to 0.4% and shifts atoms by up to 0.02 Å, which is averaged out in the structure above. Before that averaging, Ru has 6 O (2 at 2.00, 2 at 2.01 and 2 at 2.04 Å).", "Band gap (LAK): none, as the valence and conduction bands overlap, by at least 0.17 eV. The density of states at the Fermi level, averaged over about 0.1 eV, is 0.17 per eV per atom."]}, "run_times": {"this_calculation": ["VASP, LAK single point, 11 runs: from 47 s (12 atoms, 108 k-points, light settings) to 3.9 h (24 atoms, 64 k-points, spin-polarised, light settings) on 4 vCPUs, summing to 4.8 h.", "VASP, LAK single point, 3 runs (spin-polarised): from 5.1 min (24 atoms, 4×4×4 k-mesh, light settings) to 7.6 min (24 atoms, 54 k-points, light settings) on 16 vCPUs, summing to 18 min.", "The learned potential PET-OMat, finite-difference Hessian to precondition DFT's relaxation, 5 runs (12 atoms): 6 to 12 s each on 4 vCPUs, summing to 49 s.", "VASP, LAK relaxation, 5 runs (12 atoms, 250 k-points, spin-polarised): from 3.4 min (4 steps) to 20 min (5 steps) on 16 vCPUs, summing to 43 min.", "VASP, LAK single point with band energies (12 atoms, 360 k-points, bands at 1,199 k-points, spin-polarised): 44 min on 16 vCPUs (Intel Xeon).", "Together these used 47 vCPU-hours."]}}